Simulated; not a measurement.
{"formula": "PaCoP", "space_group": "P-3m1", "property": "relaxed structure and formation energy", "method": {"name": "r²SCAN", "program": "dft", "known_error": "On compounds of Pa to Cm in our tests, with or without rVV10, it missed over 50 measured formation enthalpies by 0.07 to 0.08 eV per atom and 147 volumes by 2.2% on average. Its competing phases and elements may have used any of our builds. Put on one zero, their energies agreed within 0.13 meV per atom in nine of ten, but about one magnetic run in fifty ended in another state."}, "notes": ["A learned potential took the relaxation's first steps, and DFT finished it. No distortion of lower symmetry was looked for, except any that an order of spins or orbitals brings, so the crystal may be unstable against one.", "The values with spin–orbit coupling rest on a further run, with no atom moved. All the others leave it out. With Pa to Cm we haven't tested the coupling's effect on the formation energy against measurement, and it can differ much between functionals and between programs.", "The hull is built from a list of measured and predicted phases of these elements, in the same method. Most of those were relaxed by a learned potential and then loosely by DFT, which in a few left the potential's cell as it was.", "In our tests the cohesive energies of 22 transition metals missed by 0.4 eV per atom on average, and a compound carries its elements' errors in proportion.", "In our tests the cohesive energies of Th to Cm missed by up to 1 eV per atom.", "The states at the Fermi level are averaged over about 0.1 eV.", "A label such as Pa1 counts that element's sites, in the structure's order.", "Our list of phases has no other structure of this formula, so none was compared.", "Few compounds of Pa have been made, so a missing competing phase is likelier than usual.", "r²SCAN puts the magnetic metals Cr, Fe and Co too low in energy beside many of their compounds, so one that has been made can seem unstable, most of all where that element is among its competing phases. In our tests, the formation energies of CoSb, Co₂P, Zr₂Co, HfCo₂, FeGe, FeSi and Cr₃Si lay about 0.1 to 0.2 eV per atom above measured ones, but those of Pt's alloys with Cr or Fe (CrPt₃, FePt, FePt₃ and Fe₃Pt) lay about as far below.", "Protactinium has no stable isotope, so this crystal is radioactive.", "DFT can miss strong correlation in the 5f bands of protactinium, so the real states at the Fermi level may be quite different."], "caution": "Some of these results are doubtful; see the notes after them.", "values": {"formation_energy_eV_per_atom": -1.087, "energy_above_hull_meV_per_atom": 0, "cohesive_energy_eV_per_atom": 5.92, "band_gap_eV": 0.0, "states_at_fermi_level_per_eV_per_atom": 0.69, "unenhanced_sommerfeld_coefficient_mJ_per_K2_per_mol_of_atoms": 1.63, "density_g_per_cm3": 10.8, "volume_Å3_per_atom": 16.45, "magnetic_order": "none", "list_of_orders": [{"order": "spins opposed in all of the Co–Co pairs at 4.18 Å (0.2 μB on Co)", "energy_meV_per_magnetic_atom": -3.7}, {"order": "no moments", "energy_meV_per_magnetic_atom": 0}], "formation_energy_with_spin_orbit_eV_per_atom": -1.116, "band_gap_with_spin_orbit_eV": 0.0, "states_at_fermi_level_with_spin_orbit_per_eV_per_atom": 0.63, "dimensions_of_bonding": 3, "is_polar": false, "nearest_neighbours_Å": {"Co–P": 2.24, "Pa–Co": 2.84, "Pa–P": 2.88}, "neighbours": {"Pa1": "6 Co at 2.84 Å and 6 P at 2.99 Å [PaP₆ octahedron, angles 80 to 100°]", "Pa2": "6 P at 2.88 Å and 6 Co at 3.04 Å [PaP₆ octahedron, angles 84 to 96°]", "Co": "3 P at 2.24 Å and 6 Pa (3 at 2.84 and 3 at 3.04 Å) [CoP₃ trigonal plane]", "P": "3 Co at 2.24 Å and 6 Pa (3 at 2.88 and 3 at 2.99 Å)"}, "shortest_distances_of_other_pairs_Å": {"Pa–Pa": 3.83, "Co–Co": 3.86}, "lowest_mixture_of_other_formulas": [{"formula": "Pa3Co4P4", "space_group": "Immm", "share_of_atoms": 0.611, "formation_energy_eV_per_atom": -1.048, "structure_is_from": "OQMD"}, {"formula": "PaP", "space_group": "Fm-3m", "share_of_atoms": 0.222, "formation_energy_eV_per_atom": -1.461, "structure_is_by_analogy": true}, {"formula": "PaCo2", "space_group": "I4/mmm", "share_of_atoms": 0.167, "formation_energy_eV_per_atom": -0.225, "structure_is_by_analogy": true}], "energy_above_that_mixture_meV_per_atom": -85}, "structure": {"cell": {"a": 3.855, "c": 7.669}, "sites": [["Pa", "1a", 0, 0, 0], ["Pa", "1b", 0, 0, 0.5], ["Co", "2d", "1/3", "2/3", 0.2308], ["P", "2d", "1/3", "2/3", 0.739]], "relaxed_in": "r²SCAN", "before_relaxation": {"source": "a calculated one from the Open Quantum Materials Database", "space_group": "P-3m1", "cell": {"a": 3.876, "c": 7.639}, "sites": [["Pa", "1a", 0, 0, 0], ["Pa", "1b", 0, 0, 0.5], ["Co", "2d", "1/3", "2/3", 0.2309], ["P", "2d", "1/3", "2/3", 0.7385]]}}, "notes_on_the_results": {"notes": ["Through its 6 P, each Pa shares faces with 2 Pa, edges with 6 Pa and 6 Co, and corners with 12 Pa (Pa–P–Pa 135°) and 6 Co. Through its 3 P, Co shares edges with 6 Pa, and corners with 6 Pa and 6 Co (Co–P–Co 119°).", "The formation energy is relative to tetragonal Pa, ferromagnetic fcc Co (lower in r²SCAN than its usual form) and black P (measured enthalpies usually start from red P or else from white P, which lies higher).", "The relaxed crystal is itself among the listed phases, one from OQMD.", "This is the lowest state found from seven collinear starts. The list's distances and energies, per Co, are from rougher runs with fewer k-points, on the structure relaxed from parallel spins. The differences below zero are too small for those runs to tell, and the lowest had no final run."]}, "run_times": {"relaxation_and_ground_state": ["The learned potential PET-OMat, first guess at the structure, which DFT may not use (6 atoms): 12 s on 4 vCPUs (AMD EPYC).", "r²SCAN single point, 9 runs: from 7 s (6 atoms, 405 k-points, light settings) to 3.5 min (12 atoms, 225 k-points, spin-polarised, light settings) on 4 vCPUs (Intel Xeon), summing to 5.1 min.", "r²SCAN single point, 2 runs (12 atoms, 250 k-points, spin-polarised, light settings): 17 to 24 s each on 16 vCPUs (Intel Xeon).", "r²SCAN relaxation, 2 runs (6 atoms, 450 k-points): 22 s (7 steps) and 25 s (5 steps) on 4 vCPUs (Intel Xeon).", "r²SCAN relaxation (6 atoms, 1,125 k-points, 3 steps): 10 s on 16 vCPUs (Intel Xeon).", "r²SCAN single point with band energies (6 atoms, 500 k-points, bands at 292 k-points): 24 s on 4 vCPUs (Intel Xeon).", "r²SCAN single point with density of states (6 atoms, 243 k-points, 1,944-point k-mesh for the density of states): 16 s on 4 vCPUs (Intel Xeon).", "r²SCAN+SOC single point with density of states (6 atoms, 243 k-points, 1,944-point k-mesh for the density of states): 14 s on 16 vCPUs (AMD EPYC).", "Together these used 44 vCPU-minutes."]}}